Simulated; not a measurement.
{"material": "amorphous Hf₇₄Y₁₅Si₁₁ oxynitride with 20% N", "nominal_atomic_percent": {"Hf": 26.91, "N": 12.73, "O": 50.91, "Si": 4.0, "Y": 5.45}, "how_its_cells_were_made": "The learned potential PET-MAD-S 1.6 cooled 6 melts of about 100 atoms (starting temperature 4200 to 4500 K) at 92 to 99 K/ps, with its pressure corrected to DFT's, to 45% of their starting temperature, and then to 300 K in a few ps. VASP, in r²SCAN+rVV10 without spin, then relaxed each glass's atoms and volume at 0 K. Springs kept the hot anions from pairing. So fast a quench leaves more disorder than a real glass has, and the composition may really crystallise or unmix.", "cell": "Number 1 of 6. One cell's values scatter about the glass's.", "atoms_in_the_cell": {"Hf": 27, "N": 13, "O": 50, "Si": 4, "Y": 5}, "structure": {"method": "A learned potential's quench, last relaxed in r²SCAN+rVV10 by our DFT code.", "cubic_cell_side_angstrom": 10.84, "positions_angstrom": {"Hf": [[2.34, 10.06, 8.49], [9.34, 5.68, 8.2], [1.81, 3.53, 3.76], [9.66, 3.26, 5.94], [7.32, 8.22, 6.45], [10.57, 9.18, 10.52], [10.51, 8.29, 7.1], [1.92, 6.75, 9.63], [8.65, 0.54, 7.59], [6.69, 3.34, 7.97], [3.76, 2.26, 6.45], [7.06, 5.09, 4.68], [7.27, 8.42, 9.43], [4.82, 6.11, 7.1], [1.05, 1.02, 0.65], [5.6, 0.8, 9.72], [6.27, 5.31, 10.34], [10.47, 6.03, 4.77], [3.74, 3.37, 9.96], [1.31, 7.01, 2.3], [5.27, 7.73, 3.94], [1.5, 4.87, 7.17], [5.37, 0.05, 4.28], [1.0, 0.58, 6.11], [2.51, 0.47, 3.33], [5.1, 3.17, 2.12], [10.33, 9.02, 3.88]], "N": [[0.35, 6.44, 6.73], [7.78, 4.69, 9.04], [0.56, 4.14, 5.37], [8.91, 7.78, 8.21], [6.08, 7.38, 8.15], [4.94, 2.03, 0.25], [3.55, 9.71, 4.17], [9.34, 8.04, 5.34], [7.5, 1.65, 9.18], [6.2, 6.74, 5.56], [2.33, 1.84, 5.0], [1.31, 7.93, 4.18], [4.48, 4.67, 0.64]], "O": [[1.23, 2.09, 2.46], [1.05, 8.45, 8.83], [7.02, 0.84, 3.43], [2.96, 6.64, 7.89], [10.55, 10.28, 7.33], [0.89, 5.31, 3.19], [2.01, 5.65, 0.79], [7.96, 2.39, 6.74], [10.62, 10.38, 1.21], [10.76, 6.15, 9.67], [10.15, 7.45, 2.62], [3.96, 10.19, 9.54], [1.26, 8.1, 0.54], [2.02, 9.36, 6.45], [3.31, 4.21, 6.5], [9.05, 10.39, 3.22], [9.75, 4.7, 1.14], [9.19, 10.7, 9.67], [6.26, 9.22, 5.01], [10.08, 2.11, 10.71], [3.62, 3.99, 3.18], [5.68, 9.25, 2.44], [6.6, 6.46, 3.07], [2.57, 10.69, 1.39], [6.26, 9.89, 10.64], [4.75, 2.18, 8.39], [7.23, 9.89, 7.83], [5.97, 4.29, 6.32], [10.58, 4.04, 8.0], [0.71, 10.63, 4.3], [8.89, 5.06, 3.69], [6.56, 3.55, 3.46], [2.14, 4.66, 9.19], [7.06, 4.33, 1.04], [9.23, 2.13, 4.17], [5.04, 4.67, 8.79], [1.1, 10.76, 9.81], [3.73, 7.37, 5.39], [3.79, 7.17, 10.61], [6.77, 7.07, 0.14], [2.01, 2.57, 10.61], [8.42, 0.02, 5.65], [2.47, 0.99, 7.51], [7.98, 1.25, 0.97], [8.76, 5.14, 6.18], [10.43, 1.73, 6.86], [3.62, 7.05, 2.31], [4.35, 1.32, 3.0], [5.26, 1.19, 5.84], [8.78, 8.47, 0.37]], "Si": [[2.63, 8.56, 5.08], [3.61, 6.04, 0.98], [8.69, 1.29, 10.35], [8.44, 0.7, 4.21]], "Y": [[8.41, 6.36, 1.64], [7.58, 10.04, 1.6], [0.29, 4.08, 10.42], [4.16, 9.2, 0.8], [8.58, 3.21, 2.15]]}}, "density": {"method": "The volume that VASP's r²SCAN+rVV10 gave after the learned potential's quench.", "known_error": "It was 4% from the measured density (root mean square) in 45 oxide glasses and dense films.", "g_per_cm3": 8.29}, "thermal_conductivity": {"method": "Calculated by the harmonic theory of Allen and Feldman, in r²SCAN+rVV10 without spin, by our plane-wave PAW DFT code. That relaxed the cell's atoms again at its volume, to 0.003 eV/Å, and found its force constants by perturbation theory, at 500 eV and Γ. They were interpolated to 4×4×4 wavevectors, with the long-ranged forces of the Born charges. A mode's diffusivity sums its couplings to the others by the heat flux, and we gave that sum's delta function a Gaussian's standard deviation of 1.1 meV, which is four spacings of the lower half of the modes. The modes have Bose–Einstein statistics, and the structure is frozen at every temperature. Anharmonicity, the long free paths of sound waves, any electrons' heat and a film's interfaces are left out.", "known_error": "It usually reads low, and it failed its check on films. For about 55 bulk oxide glasses at room temperature, it gave a median 0.8 of the measured value, and 0.65 to 1.1 for eight in ten. About a quarter of those were measured as diffusivities, which we multiplied by our own heat capacities. For 19 oxide and nitride films the median was 0.8 too, but that range was 0.5 to 1.6, and it predicted the changes between one laboratory's films no better than assuming none. In–Zn and In–Ga–Zn oxides read 0.45 to 0.75, and no oxide of Hf or Zr could be checked. Other temperatures are nearly unchecked, and the cold values can be much lower still, as Si₃N₄'s was at 100 K.", "at_300_k_w_per_m_k": 0.759, "along_x_y_and_z_at_300_k_w_per_m_k": [0.714, 0.771, 0.791], "by_temperature_w_per_m_k": {"100 K": 0.386, "150 K": 0.524, "200 K": 0.627, "250 K": 0.703, "300 K": 0.759, "400 K": 0.829, "500 K": 0.869, "600 K": 0.893}}, "dielectric_response": {"method": "Perturbation theory in r²SCAN+rVV10 by our DFT code, on a shifted 2×2×2 mesh, with the ions' part from the harmonic modes at Γ. One soft mode can dominate that part in a cell.", "known_error": "These weren't themselves checked against measurements. In 356 oxide cells both constants were a median 2% above those of a method in VASP, whose static constant erred by about 25% against measured oxides. That one was 1.6 to 1.8 times too high for five of nine films with much La or Zr, and only 0.4 to 0.6 of the four highest measured constants, those of Nb₂O₅, SrTa₂O₆, LaLuO₃ and a bismuth borate.", "electronic_dielectric_constant": 4.62, "static_dielectric_constant": 19.7, "mean_born_charges_e": {"Hf": 4.76, "N": -2.95, "O": -2.48, "Si": 3.45, "Y": 4.0}}, "run_times": ["r²SCAN+rVV10 relaxation, perturbation theory with a field and Allen–Feldman sums in our DFT code (99 atoms): 854 s on 16 vCPUs (AMD EPYC)."]}